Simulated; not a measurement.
{"formula": "In4SnBi4", "space_group": "I4/m", "property": "Mössbauer parameters", "of": {"nucleus": "119Sn"}, "method": {"name": "r²SCAN+rVV10", "program": "dft", "known_error": "In our tests its isomer shifts missed 27 measured ones by 0.12 mm/s on average, and its splittings were typically a quarter off, and too large for tin(II)."}, "notes": ["The parameters are for atoms at rest. Velocities are for the γ ray of 23.87 keV. The splitting has the sign of eQVzz, for the excited level's tabulated quadrupole moment Q of −132 mb (Stone, IAEA, INDC(NDS)-0833, 2021).", "The isomer shift is against CaSnO₃ or SnO₂, from the density at the nucleus by a straight line that is fitted to the measured shifts of 27 sites. How well it ranks similar crystals hasn't been tested.", "Spin–orbit coupling is left out, which can move the gradients at and beside In, Sn and Bi. In our tests it moved some heavy elements' by next to nothing, and Bi's in Bi₂Se₃ by over half."], "caution": "The crystal's structure or ground state is in some doubt; see the notes after the results.", "structure": {"cell": {"a": 10.887, "c": 4.357}, "sites": [["In", "8h", 0.3313, 0.3488, 0], ["Sn", "2a", 0, 0, 0], ["Bi", "8h", 0.0408, 0.3237, 0]], "relaxed_in": "r²SCAN+rVV10", "starting_structure": "a calculated one from the Alexandria database"}, "values": {"sites": {"Sn": {"isomer_shift_mm_per_s": 2.99, "quadrupole_splitting_mm_per_s": 0.56, "Vzz_1e21_V_per_m2": -6.74, "asymmetry": 0, "Vzz_axis": "along c"}}}, "ground_state": {"method": "r²SCAN+rVV10", "program": "dft", "energy_above_hull_meV_per_atom": 131, "magnetic_order": "none"}, "notes_on_the_results": {"notes": ["By Löwdin's projections, Sn's valence shell holds 1.63 s and 2.25 p electrons, of which the p orbital along the axis of Vzz holds 0.80 electrons, and the two across it 0.73 each on average. These counts move charge from anions to cations, so they compare only between sites with like neighbours, and to about 0.03 electron. In our tests an imbalance of under 0.2 electron followed the gradient poorly. In a few test crystals an s electron was worth about +3.6 mm/s of shift, and a p electron −0.4.", "The remaining notes are on the crystal's structure and ground state.", "Started from a learned potential's guess instead, DFT relaxes the crystal into another form, with space group I4/m and 29.19 Å³ per atom, which is 8 meV per atom lower, and which the energy above the hull doesn't count."]}, "run_times": {"this_property": ["r²SCAN+rVV10 single point with electric field gradients, 2 runs (9 atoms): 16 s (1,029 k-points) and 20 s (1,536 k-points) on 16 vCPUs (AMD EPYC).", "r²SCAN+rVV10 single point (9 atoms, 375 k-points): 12 s on 16 vCPUs (AMD EPYC).", "Together these used 13 vCPU-minutes."]}}